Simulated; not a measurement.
{"formula": "Nb2NiS5", "space_group": "Cmcm", "property": "optical response and colour of a metal", "method": {"name": "r²SCAN+rVV10", "program": "dft", "known_error": "In our tests on 21 metals, its reflectance near 633 nm missed the measured one by 4 percentage points in the median, but by 19 to 28 in copper, TiN and AuAl₂, and in an earlier test by 38 in VN."}, "notes": ["The spectrum is that of independent particles, without local fields or spin–orbit coupling. The free electrons' damping isn't calculated, but taken as 0.1 eV. The transitions between bands are smeared by 0.1 eV, and their lifetimes, which would smooth peaks and dips, are left out.", "A reflectance is a flat surface's at normal incidence, and the colour is that of its mirror reflection in daylight. They and ε are means over polarisations. The film is free-standing and has that mean ε, and the sunlight is AM1.5G. The sphere is far smaller than the wavelength, and a value for a range is a mean over photon energy. The dip is the lowest clear local minimum from 390 to 750 nm, and its place is only rough.", "Local fields would change ε most for light polarised perpendicular to its layers."], "caution": "Some of these results are doubtful; see the notes after them.", "values": {"unscreened_plasma_energy_of_free_electrons_eV": null, "polarisation_of_plasmon_and_onset": "none, as they are those of the mean ε", "lowest_plasmon_eV": null, "interband_onset_eV": null, "reflectance_percent": {"450 nm": 40, "550 nm": 40, "633 nm": 43, "650 nm": 43}, "permittivity_at_633_nm": {"ε1": 8.2, "ε2": 18}, "dip_in_reflectance": {"wavelength_nm": 510, "reflectance_percent": 36}, "interband_ε2": {"0.5 eV": 10, "0.75 eV": 8.8, "1 eV": 7.5, "1.25 eV": 7.7, "1.5 eV": 10, "2 eV": 17, "3 eV": 6.5, "5 eV": 10}, "colour_CIELAB": {"L*": 70, "a*": 4, "b*": 2, "C*": 4}, "sunlight_absorbed_by_an_opaque_piece_percent": 62, "daylight_through_a_10_nm_film_percent": 35, "width_of_hyperbolic_range_eV": 0.0, "absorption_of_a_small_sphere_in_water_um2_per_um3": {"400 to 700 nm": 14, "700 to 1350 nm": 3.5}, "mean_interband_ε2_from_800_to_2500_nm": 8.6}, "structure": {"cell": {"a": 3.414, "b": 12.135, "c": 15.207}, "sites": [["Ni", "4c", 0, 0.2039, 0.25], ["Nb", "8f", 0, 0.274, 0.609], ["S", "4c", 0, 0.8231, 0.25], ["S", "8f", 0, 0.0883, 0.139], ["S", "8f", 0, 0.3547, 0.0474]], "relaxed_in": "r²SCAN+rVV10", "starting_structure": "a calculated one, made by putting other elements into a structure from the Materials Project or the Crystallography Open Database and relaxing it with the learned potential PET-OMat"}, "ground_state": {"method": "r²SCAN+rVV10", "program": "dft", "energy_above_hull_meV_per_atom": 43, "magnetic_order": "none"}, "notes_on_the_results": {"notes": ["In this method it is a semimetal, whose few free carriers depend on how the Fermi level is smeared. Their plasma energy comes out about 0.8 eV (1.2 along a, 0.1 along b and 0.5 along c), which is too rough to count as a value, and the plasmon gets none either.", "Up to 8 eV, the mean ε₂ of the transitions between bands has local peaks of 17 at 2.0 eV and 10 at 5.0 eV. It is already over 1 at 0.3 eV, the lowest energy that is looked at, so no onset is given.", "At 633 nm, by axis, ε is 9.2 + 21i along a, 7.6 + 3.2i along b and 7.8 + 28i along c. Depending on the polarisation, it reflects 50% along a, 24% along b and 56% along c, a contrast of 31 points by the unrounded values.", "Between 0.5 and 5 eV, a small sphere of it in water absorbs with its most prominent peak at 2.95 eV, where its cross-section for each volume is 25 μm² per μm³ and ε is 1.1 + 7.0i for the polarisation that absorbs most. By 5 eV that cross-section has risen further, to 34. The sphere's plasmon needs ε₁ near −3.5 and a small ε₂.", "From 5.78 eV to 7.40 eV, ε₁ is negative for one polarisation and positive for another, and that is the widest of several such stretches. But to count as hyperbolic it has to be larger in size than ε₂ in both, and no such range is 0.05 eV wide. Within that stretch it comes nearest at 6.44 eV, where ε is −2.5 + 5.2i along a, 1.7 + 7.0i along b and 0.62 + 5.3i along c.", "The remaining notes are on the crystal's structure and ground state.", "The ground state's bands, in r²SCAN+rVV10, touch or overlap only slightly, and that functional can close a real gap."]}, "run_times": {"this_property": ["r²SCAN+rVV10 single point with independent-particle optics (16 atoms, 216 k-points, 108-point k-mesh for the optics, 195 bands, k·p interpolation between the k-points): 54 s on 16 vCPUs (AMD EPYC)."]}}